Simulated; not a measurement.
{"formula": "GaAlN2", "space_group": "P-4m2", "property": "Bader charges", "method": {"name": "r²SCAN, with Bader's analysis of the density", "program": "our DFT code", "known_error": "In our tests on over 100 crystals, our DFT code's and VASP's mean charges of an element differed by 0.01 e in the median, and by about 0.3 e at most, in perchlorates, where our DFT code's match a calculation with all the electrons."}, "notes": ["A Bader charge is not an oxidation state: in a salt it's usually smaller, and in an alloy it also counts how the atoms share the space.", "Our own script averages the atoms' charges, and gives any maximum of the density on a bond between two like atoms of a non-metal or metalloid to those atoms.", "The remaining notes are on the crystal's structure and ground state.", "The gap in r²SCAN is typically 20 to 30% too narrow, by our tests."], "caution": "The crystal's structure or ground state is in some doubt; see the notes after the results.", "structure": {"cell": {"a": 3.139, "c": 4.423}, "sites": [["Ga", "1a", 0, 0, 0], ["Al", "1c", 0.5, 0.5, 0.5], ["N", "2g", 0, 0.5, 0.2609]], "relaxed_in": "r²SCAN", "starting_structure": "a calculated one from the Open Quantum Materials Database"}, "values": {"mean_charges_e": {"Ga": 1.63, "Al": 2.48, "N": -2.05}, "mean_basin_volumes_Å3": {"Ga": 9.2, "Al": 3.8, "N": 15.3}}, "ground_state": {"method": "r²SCAN", "program": "our DFT code", "energy_above_hull_meV_per_atom": 16, "magnetic_order": "none"}, "notes_on_the_results": {"notes": ["The remaining notes are on the crystal's structure and ground state.", "Another structure of this formula, one from the Materials Project in space group P3m1, lies 8 meV per atom below the crystal."]}, "run_times": {"this_property": ["Our DFT code, r²SCAN single point with Bader charges (4 atoms, 864 k-points): 5 s on 4 vCPUs (AMD EPYC)."]}}